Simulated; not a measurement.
{"material": "amorphous Sb₉Ge₈Te₈₃", "nominal_atomic_percent": {"Ge": 8.0, "Sb": 9.0, "Te": 83.0}, "how_its_cells_were_made": "A learned potential (a NEP) cooled 6 melts of about 100 atoms (starting temperature 1200 K) at 0.7 K/ps, under 0.3 GPa, and another, PET-MAD, annealed them. VASP, in r²SCAN+rVV10 without spin, then relaxed each glass's atoms and volume at 0 K. The melts were cooled under a load, which was chosen to bring six trial glasses near their measured densities. So fast a quench leaves more disorder than a real glass has, and the composition may really crystallise or unmix.", "cell": "Number 3 of 6. One cell's values scatter about the glass's.", "atoms_in_the_cell": {"Ge": 8, "Sb": 10, "Te": 85}, "structure": {"method": "A learned potential's quench, last relaxed in r²SCAN+rVV10 by our DFT code.", "cubic_cell_side_angstrom": 15.476, "positions_angstrom": {"Ge": [[13.45, 11.55, 2.88], [12.97, 2.01, 6.52], [0.57, 9.53, 1.36], [3.5, 13.24, 0.49], [9.56, 11.07, 2.16], [4.71, 1.01, 5.73], [0.95, 9.01, 8.03], [0.45, 5.82, 0.88]], "Sb": [[14.22, 12.13, 8.49], [5.02, 5.34, 13.61], [4.71, 4.84, 6.27], [2.58, 2.53, 11.7], [6.23, 1.34, 13.27], [9.38, 14.54, 3.06], [8.22, 10.49, 9.75], [5.15, 12.33, 12.31], [5.68, 13.02, 4.29], [12.23, 7.09, 2.15]], "Te": [[10.97, 9.06, 14.51], [14.75, 7.42, 9.45], [12.35, 1.35, 13.87], [11.99, 4.46, 3.09], [11.42, 10.32, 3.92], [15.09, 7.35, 2.88], [4.1, 7.37, 0.89], [7.91, 11.2, 12.7], [6.83, 14.95, 6.42], [1.84, 4.54, 9.53], [9.03, 14.03, 11.92], [13.3, 10.59, 11.78], [11.26, 9.17, 8.93], [15.32, 1.65, 12.32], [2.42, 13.79, 11.87], [10.59, 2.93, 8.83], [3.19, 0.28, 1.73], [1.63, 11.55, 9.84], [5.57, 3.0, 4.2], [9.79, 0.86, 14.72], [11.06, 3.74, 6.0], [2.96, 13.47, 7.44], [5.41, 9.87, 0.79], [13.25, 5.92, 7.55], [6.32, 3.66, 0.09], [7.84, 2.58, 8.7], [9.12, 3.82, 12.08], [1.69, 6.87, 6.58], [0.12, 10.77, 4.28], [3.6, 2.46, 7.64], [6.62, 14.86, 2.39], [6.42, 15.04, 10.85], [9.48, 10.16, 7.02], [14.14, 3.21, 8.61], [3.57, 0.66, 13.87], [9.06, 7.25, 4.93], [15.01, 4.29, 4.43], [5.57, 3.47, 11.5], [4.0, 9.77, 12.61], [15.17, 0.55, 9.78], [5.76, 10.36, 6.79], [1.72, 12.21, 14.47], [9.32, 5.57, 2.76], [10.01, 13.04, 0.56], [5.91, 13.31, 14.94], [7.25, 6.9, 9.33], [4.64, 7.58, 8.69], [0.51, 9.94, 11.86], [11.51, 0.04, 7.52], [2.93, 14.87, 4.44], [11.82, 3.62, 12.2], [3.75, 11.42, 2.44], [14.45, 1.55, 4.44], [9.7, 1.61, 1.91], [5.81, 7.51, 4.78], [14.32, 14.68, 0.6], [13.78, 10.73, 0.45], [7.78, 11.08, 4.12], [14.24, 9.78, 6.5], [8.68, 1.17, 5.3], [14.24, 4.08, 15.46], [8.76, 9.02, 0.74], [9.81, 12.92, 9.52], [12.52, 6.28, 14.93], [9.67, 7.65, 12.48], [12.48, 13.2, 6.32], [6.63, 8.63, 12.5], [13.19, 14.17, 3.1], [6.08, 5.91, 2.34], [8.4, 5.55, 14.16], [2.54, 4.26, 1.42], [2.25, 4.63, 13.67], [2.35, 3.75, 4.24], [10.94, 6.4, 9.11], [3.09, 10.92, 6.05], [2.95, 8.04, 4.43], [1.13, 7.81, 14.77], [13.15, 13.15, 12.8], [0.11, 13.82, 6.77], [7.63, 5.02, 7.23], [12.78, 14.47, 10.32], [5.84, 12.0, 9.1], [0.55, 1.31, 1.12], [3.23, 6.55, 10.86], [3.6, 0.06, 9.91]]}}, "density": {"method": "The volume that VASP's r²SCAN+rVV10 gave after the learned potential's quench.", "known_error": "It was about 4% under the measured density in 32 chalcogenide glasses and films.", "g_per_cm3": 5.66}, "thermal_conductivity": {"method": "Calculated by the harmonic theory of Allen and Feldman, in r²SCAN+rVV10 without spin, by our plane-wave PAW DFT code. That relaxed the cell's atoms again at its volume, to 0.003 eV/Å, and found its force constants by perturbation theory, at 300 eV and Γ. They were interpolated to 4×4×4 wavevectors. The long-ranged forces of the Born charges are left out in this cell, where the filled and empty levels at that k-point, which may be a defect's, lie within 0.5 eV, and the levels there are smeared by 0.05 eV. A mode's diffusivity sums its couplings to the others by the heat flux, and we gave that sum's delta function a Gaussian's standard deviation of 0.24 meV, which is four spacings of the lower half of the modes. The modes have Bose–Einstein statistics, and the structure is frozen at every temperature. Anharmonicity, the long free paths of sound waves, any electrons' heat and a film's interfaces are left out.", "known_error": "It usually reads low, and it failed its check on changes. For about 35 chalcogenide glasses and films at room temperature, it gave a median of about 0.75 of the measured value, and 0.6 to 1.15 for eight in ten. Most bulk selenides read about 0.7, as did Ge₂Sb₂Te₅, the best-measured film, while one laboratory's films and two Te-rich glasses mostly read high. It followed the changes among bulk Ge–Ga–Se glasses, but among like tellurides it did worse than assuming none. Other temperatures are unchecked, and many such glasses soften or crystallise below 600 K.", "at_300_k_w_per_m_k": 0.141, "along_x_y_and_z_at_300_k_w_per_m_k": [0.148, 0.145, 0.129], "by_temperature_w_per_m_k": {"100 K": 0.134, "150 K": 0.138, "200 K": 0.14, "250 K": 0.14, "300 K": 0.141, "400 K": 0.141, "500 K": 0.141, "600 K": 0.142}}, "run_times": ["r²SCAN+rVV10 relaxation, perturbation theory and Allen–Feldman sums in our DFT code (103 atoms): 3,767 s on 16 vCPUs (AMD EPYC)."]}